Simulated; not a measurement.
{"formula": "C14H12F2MnO6", "space_group": "P2_1/c", "property": "Bader charges", "method": {"name": "r²SCAN+rVV10, with Bader's analysis of the density", "program": "our DFT code", "known_error": "In our tests on over 100 crystals, our DFT code's and VASP's mean charges of an element differed by 0.01 e in the median, and by about 0.3 e at most, in perchlorates, where our DFT code's match a calculation with all the electrons."}, "notes": ["Sites are numbered by element in the order of the structure's list, and are given only where an element's atoms differ by 0.05 e or more.", "A Bader charge is not an oxidation state: in a salt it's usually smaller, and in an alloy it also counts how the atoms share the space.", "Our own script averages the atoms' charges, and gives any maximum of the density on a bond between two like atoms of a non-metal or metalloid to those atoms.", "The remaining notes are on the crystal's structure and ground state.", "Without a U, the gap in r²SCAN+rVV10 of a compound with moments on an open d shell can be several times too narrow.", "r²SCAN+rVV10 can choose the wrong magnetic order, or give one to a crystal that really has none."], "values": {"mean_charges_e": {"Mn": 1.63, "H": 0.27, "C": 0.31, "O": -1.29, "F": -0.7}, "charges_of_unlike_sites_e": {"H1": 0.63, "H2": 0.64, "H3": 0.09, "H4": 0.08, "H5": 0.08, "H6": 0.09, "C1": 1.68, "C2": -0.01, "C3": -0.01, "C4": -0.02, "C5": 0.02, "C6": 0.02, "C7": 0.45}, "mean_basin_volumes_Å3": {"Mn": 9.8, "H": 4.8, "C": 9.6, "O": 15.6, "F": 15.7}}, "structure": {"cell": {"a": 14.227, "b": 6.531, "c": 7.251, "beta": 96.27}, "sites": [["Mn", "2a", 0, 0, 0], ["H", "4e", 0.0731, 0.1184, 0.4032], ["H", "4e", 0.0784, 0.1086, 0.6173], ["H", "4e", 0.2286, 0.0778, 0.9271], ["H", "4e", 0.2489, 0.0734, 0.391], ["H", "4e", 0.394, 0.0915, 0.09], ["H", "4e", 0.4122, 0.0597, 0.5631], ["C", "4e", 0.1329, 0.7454, 0.7984], ["C", "4e", 0.2296, 0.7484, 0.3983], ["C", "4e", 0.27, 0.5603, 0.4539], ["C", "4e", 0.2807, 0.5712, 0.9363], ["C", "4e", 0.3608, 0.5513, 0.5445], ["C", "4e", 0.371, 0.5771, 0.0303], ["C", "4e", 0.4087, 0.7336, 0.5813], ["O", "4e", 0.0742, 0.2046, 0.5132], ["O", "4e", 0.0842, 0.5906, 0.2884], ["O", "4e", 0.1022, 0.5775, 0.729], ["F", "4e", 0.4968, 0.7262, 0.6726]], "relaxed_in": "r²SCAN+rVV10", "starting_structure": "a measured one from the Crystallography Open Database"}, "ground_state": {"method": "r²SCAN+rVV10", "program": "our DFT code", "energy_above_hull_meV_per_atom": 206, "magnetic_order": "antiferromagnetic"}, "notes_on_the_results": {"notes": ["The basins leave out 2% of the cell, where the density is under 0.001 electrons per bohr³."]}, "run_times": {"this_property": ["Our DFT code, r²SCAN+rVV10 single point with Bader charges (70 atoms, 60 k-points, spin-polarised): 2.0 min on 16 vCPUs (AMD EPYC)."]}}